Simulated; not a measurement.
{"formula": "SrPd2Zn4", "space_group": "P4_2/mnm", "property": "orbital make-up of the electronic states", "method": {"name": "r²SCAN, with Löwdin's projections of the states", "program": "our DFT code", "known_error": "In our tests on 61 crystals, our DFT code and VASP agreed within 0.05 eV on a centre and 1 point on a share nine times in ten, but another choice of orbitals often changes a share by 10 to 60% of itself, and typically moves a centre by 0.1 eV, or by 0.3 for an early metal's d and 0.7 for a metal's p."}, "notes": ["Our DFT code projects the states on free atoms' orbitals, made orthogonal by Löwdin's method, and our own script averages over energy, so counts and shares are approximate.", "A shell's centre is the mean energy of the middle 80% of its filled states, over all its element's atoms, and its marks are the means around their 10% and 90% points. Its count includes its share of the bonds, so a formally empty shell has one too.", "In our tests against measurement (in arXiv:1505.05245 and arXiv:2007.11150), r²SCAN put the d states of Zn and Cd 1.6 to 3.2 eV too high.", "Energies are from the Fermi level, and states are counted down to −12 eV, or −17 for Zn 3d. A shell may have gaps between its marks, so its centre is a mean and needn't be a level. Weight in a distant band can pull a mark far out, and the centre too.", "Densities of states are of both spins, and are converged to about 5%, except beside narrow peaks and in dips. Those at the Fermi level are averaged over about 0.1 eV, so beside a steep edge they take in its tail.", "The empty d shell of Sr is projected on for the shares, and not for the counts.", "The d shell of Sr is wide enough to take in part of the neighbours' states, so its weight at the Fermi level can be too high."], "caution": "Some of these results are doubtful; see the notes after them.", "structure": {"cell": {"a": 7.713, "c": 4.142}, "sites": [["Sr", "2a", 0, 0, 0], ["Pd", "4f", 0.2751, 0.2751, 0], ["Zn", "8i", 0.1454, 0.591, 0]], "relaxed_in": "r²SCAN", "starting_structure": "a calculated one from the Alexandria database"}, "values": {"filled_shells": {"Pd 4d": {"electrons_per_atom": 9.6, "centre_eV": -3.19, "lower_mark_eV": -4.7, "upper_mark_eV": -2.4}, "Zn 3d": {"electrons_per_atom": 10.0, "centre_eV": -7.43, "lower_mark_eV": -7.9, "upper_mark_eV": -7.0}}, "states_at_the_fermi_level_per_eV_per_atom": 0.3, "mean_states_per_eV_per_atom_in_ranges_from_the_fermi_level": {"−1.5 to 0 eV": 0.31, "−0.3 to 0 eV": 0.3, "0 to 0.3 eV": 0.3, "0 to 1.5 eV": 0.31}, "shares_at_the_fermi_level_percent": {"Sr 4d": 17, "Pd 4d": 13, "Zn 3d": 1, "the rest": 68}, "states_at_the_fermi_level_per_eV_per_atom_of_its_element": {"Sr 4d": 0.37, "Pd 4d": 0.14, "Zn 3d": 0.006}}, "ground_state": {"method": "r²SCAN", "program": "our DFT code", "energy_above_hull_meV_per_atom": 6, "magnetic_order": "none"}, "notes_on_the_results": {"notes": ["Within 1.5 eV of the Fermi level the density of states, per eV and atom and averaged over about 0.1 eV, is highest (0.38) at −0.45 eV. Within 1.5 eV of the Fermi level it is lowest (0.27) at +0.50 eV.", "The rest of the states lies in shells that aren't named, such as most elements' outer s, or in no orbital, as between the atoms. At the Fermi level it is so large that the named shells are a poor description. Most metals' empty p shells aren't projected on, so their neighbours' counts and shares take in part of that weight."]}, "run_times": {"this_property": ["Our DFT code, r²SCAN single point with density of states, 2 runs (14 atoms, 225 k-points, 1,296-point k-mesh for the density of states): 24 to 25 s each on 16 vCPUs (AMD EPYC).", "Of these, the runs added for the analysis of the shells (methods run: r²SCAN) used 6.7 vCPU-minutes.", "Of these, the runs added for the analysis of the Fermi level (methods run: r²SCAN) used 6.4 vCPU-minutes.", "A calculation may also rest on runs that weren't added for it."]}}